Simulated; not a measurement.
{"film": "amorphous In–W oxide (In:W = 14:1)", "defect": "an oxygen vacancy", "series": "Oxygen vacancies in amorphous In–W oxide (In:W = 14:1), from site to site", "method": "Plane-wave PAW DFT in our DFT code, at the one k-point (¼, ¼, ¼) and at the film's own fixed lattice. r²SCAN found the structures, with the middle of a smooth cutoff at 330 eV in the searches and then at 540 eV. HSE06, DD-PBE0 and HISS are single points at those structures, at 510 eV. DD-PBE0 has 1/ε∞ = 0.24 of exact exchange, by the film's calculated ε∞, and HISS is a double range-separated hybrid. An even number of electrons was relaxed without spin, and then tested for a lower magnetic state in r²SCAN, but in the hybrids' single points only at saddles with a narrow gap, and where W has about a fifth or more of r²SCAN's highest filled level. \"HSE06, relaxed\" is no single point, but has each structure converged again in HSE06. At each charge DFT relaxed starting structures about the site, and for a full shell that stayed there a learned potential proposed more. The lowest form at the site was taken, which needn't be the lowest in the cell. Where hops were searched, it then settled, step by step, into any lower minimum that it reaches with its electrons kept, either over less than 0.2 eV or, if that minimum is no hop away, by a way no higher than its lowest hop. Values are for the settled form unless they say otherwise. No search was made for single electrons on one or two W ions, which r²SCAN may not hold. A vacancy lies at that O site of the perfect film which is left over when all O are matched to those by the least movement, so it can move while trapped electrons stay on some of the same metals. An ionised one often settles at another site, and its main level then includes that move. Annealing, which wasn't done, would let an ionised one find lower sites and the glass close up further about it, and so raise its levels. Where no other start held two electrons, some moved metals or an O by 1 to 3 Å to make room for them, and how fast such a form arises is unknown. A formation energy has the Fermi level at the conduction edge, counts O from ½O₂ and H from ½H₂ at rest, and has Kumagai and Oba's correction for a charge's images. A level (q/q′) is the Fermi level at which those charges tie. Levels are counted from the same method's conduction edge in the perfect cell, with its atoms at rest, so a negative one is in the gap and a positive one in the band. That edge is at Γ, from a 2×2×2 mesh. Electrons that spread over more than a quarter of the atoms are the band's, and give no value. Atoms' shares and charges, lengths and harmonic wavenumbers are r²SCAN's. A free energy adds the ideal gas and three modes for each atom that comes or goes, and no other change in the film's vibrations or edges. To see whether the glass itself had relaxed, each full shell's form was undone, with any missing O put back in the best of up to 25 holes. A form one hop away wasn't, and may include such a gain. It's the end of one of the lowest few hops, and others may end lower. A metal counts as bonded to O and to H within 2.65 and 2.45 Å for In and 2.55 and 2.25 Å for W. A bond to O is broken or made if it passes that by 0.15 Å on both sides. Coordinates are in Å from the O, the vacant site, the H or the middle of two H.", "film's_making": "The film is modelled by 6 cubic and periodic cells of 156 atoms, with no surface and no hydrogen of their own. They're fully oxidised (In at +3, W at +6), so no cation dopes them, and they have no carriers. A learned potential cooled each from a melt, at 30 K/ps from 1,900 to 700 K, at no pressure. Its cations began mixed at random, and cells so small can't show whether they would separate. 1 more of this film's cells was dropped for beginning to crystallise. r²SCAN relaxed the cells to zero pressure, though a cube keeps a shear stress, mostly of 1 to 2 GPa, and aged them: it put a vacancy (neutral, and +2) or a proton at each O, or a hydride beside each metal atom, relaxed, undid that and relaxed again, and kept forms that were over 0.04 eV lower with no O–O or metal–metal bond. A wider search can still find lower ones. A sputtered or ALD film isn't made so, and its structure may differ.", "known_errors": "A random sample of defects was repeated, across some tens of amorphous oxides of In or Sn with various other cations. At the same structures, 34 r²SCAN levels differed in VASP by 0.03 eV, and 70 formation energies by 0.05 (root mean squares; 2 and 4% of the gap). From each method's conduction edge, 136 levels lay on average 0.53 eV higher in r²SCAN than in the RPA with G₀W₀'s edge, and 0.38 higher in HSE06 (20 and 14% of G₀W₀'s gap). DD-PBE0's and HISS's differed from the RPA's by 2 and 4% of it (root mean squares), though their gaps are 19 and 23% wider. None of those was a one-electron level, or that of a hydroxyl's own search. The following tests are of the same methods in amorphous In–Ga–Zn oxides, and not in this film. At 34 sites r²SCAN's search was repeated with twice the effort and another seed. Of their 60 forms, 49 kept their energy within 0.05 eV. Seven came out lower, by up to 0.4 eV (about 30% of r²SCAN's gap), and four higher, by up to 0.75. Forms in five compositions were relaxed again in cells eight times as large, in r²SCAN at the lower cutoff and with no new search. Some bare vacancies then gave their electrons to the band, and fell by 0.4 to 1.5 eV (30% of r²SCAN's gap or more), so the small cell can hold forms that a film wouldn't. They were all three neutral ones whose filled level lay within 0.3 eV of the conduction edge, three of 13 from there to 0.7, and seven of nine at +1 within 0.6, but none of 13 deeper forms. With electrons kept at the defect, 39 levels moved by 0.05 eV (root mean square; 4% of that gap), and 81 formation energies by 0.06, but 20 others, in which more than five atoms move over 0.5 Å, by 0.18 (15%). Where the ionised vacancy barely stays at its site, how far it settles depends on the search. ", "lab_check": "Nothing that this method gives for defects in this film has been checked against measurements. Against six measured amorphous oxides with Sn or Mg, HSE06's gaps were on average 31% too narrow, and HISS's and DD-PBE0's 12 and 15% off (root mean squares). What follows is of the same method in oxides of In, Ga and Zn alone. We found no measured thermodynamic level or formation energy of this defect in an amorphous film, so those and their trends with composition are unchecked. In crystalline ZnO, each method makes the vacancy deep, with no stable +1 charge, as is observed. Its filled level's depth there was 32% (1.0 eV) less than its absorption peak's energy in HSE06, which misses our bar of 0.8 eV, and 9 to 11% less in DD-PBE0 and HISS. With no bar set, 53 neutral vacancies' filled levels in amorphous InGaZnO₄ were compared with the mean optical depths of states in two sorts of transistor, which were put down to vacancies only by comparison with DFT. On average HSE06's were 17 and 31% too shallow, DD-PBE0's 36 and 13% too deep, and HISS's within 15%. HSE06's gap of amorphous InGaZnO₄ is 21% under measured ones, and DD-PBE0's and HISS's are 8 to 9% over.", "cell": {"atoms": "In56 W4 O96", "side_Å": 12.72, "film's_density_g/cm³": 7.04}, "site": "cell 2, site 141 (In3), an O that was chosen at random, apart from its cell's others", "that_O_in_the_perfect_film": {"its_metals_(and_how_many_O_each_has)": "In at 2.01 Å (5 O), In at 2.06 Å (6 O), In at 2.09 Å (6 O)", "Bader_charge_e": -1.27, "electron's_potential_energy_over_the_mean_at_O_eV": 0.45, "atoms_within_3.5_Å_xyz": "O 0.00 0.00 0.00; In -0.95 -0.97 1.49; In 0.84 1.79 0.58; In 0.71 -0.34 -1.93; O 0.89 1.93 -1.75; O 2.57 -0.92 -0.63; O -1.06 2.74 0.33; O 0.44 -2.48 -1.75; O 1.22 1.04 2.64; O 0.19 -2.86 1.34; O -2.66 0.39 1.68; O -0.97 -0.32 -3.22; O 3.04 1.56 0.29; O -2.46 -2.26 0.86"}, "cell's_gap_eV": {"r²SCAN": 1.27, "HSE06": 2.22, "DD-PBE0": 2.82, "HISS": 3.14, "HSE06, relaxed": 2.28}, "calculated_static_permittivity_in_the_correction": 18.3, "charges": [{"charge": "+2", "starting_structures": "27, of which 2 went to another place or bonding", "film's_change": {"furthest_move": "O by 1.01 Å", "move_over_0.5_Å": "3 O", "bonds_broken": "2 In–O", "bonds_made": "1 In–O"}, "atoms_within_3.5_Å_xyz": "In 0.92 1.77 0.52; In -0.83 -0.90 1.67; O 0.90 0.32 2.03; In 0.83 -0.31 -2.18; O -1.07 2.29 0.10; O 0.94 1.76 -1.69; O 2.42 -0.80 -0.58; O 0.31 -2.25 -1.62; O -2.56 0.39 1.66; O 0.26 -2.79 1.34; O -2.32 -2.18 0.88; O 3.08 1.58 0.34", "formation_energy_eV": {"r²SCAN": 2.86, "HSE06": 2.94, "DD-PBE0": 3.49, "HISS": 4.05, "HSE06, relaxed": 3.0}, "of_which_the_images'_correction_in_r²SCAN_eV": 0.32, "a_lower_form_one_hop_away": {"hop": "the vacancy moves", "barrier_in_r²SCAN_eV": 0.45, "formation_energy_eV": {"r²SCAN": 2.16, "HSE06": 2.09, "DD-PBE0": 2.65, "HISS": 3.03, "HSE06, relaxed": 2.18}}}, {"charge": "+1", "starting_structures": "3, of which 2 gave electrons to the conduction band", "trapped_electrons": {"of_the_highest_filled_level": "In with 4 O has 24% (and gains 0.39 e), In with 5 O has 10% (and gains 0.20 e)", "closest_of_those_metals": "In–In at 3.23 Å, against 3.41 in the perfect film"}, "film's_change": {"furthest_move": "O by 0.41 Å"}, "trapped_electrons'_Kohn–Sham_level_eV": {"r²SCAN": -0.44, "HSE06": -0.87, "DD-PBE0": -1.46, "HISS": -1.38, "HSE06, relaxed": -0.93}, "formation_energy_eV": {"r²SCAN": 3.22, "HSE06": 3.16, "DD-PBE0": 3.45, "HISS": 3.92, "HSE06, relaxed": 3.23}, "of_which_the_images'_correction_in_r²SCAN_eV": 0.09}, {"charge": "0", "starting_structures": "23, of which 2 gave electrons to the conduction band", "trapped_electrons": {"of_the_highest_filled_level": "In with 4 O has 22% (and gains 0.64 e), In with 5 O has 12% (and gains 0.38 e)", "closest_of_those_metals": "In–In at 2.93 Å, against 3.41 in the perfect film"}, "film's_change": {"furthest_move": "In by 0.27 Å"}, "atoms_within_3.5_Å_xyz": "In -0.83 -0.80 1.31; In 0.77 1.56 0.65; In 0.77 -0.33 -2.02; O 0.88 1.81 -1.70; O 2.47 -0.89 -0.57; O -1.10 2.50 0.24; O 0.38 -2.37 -1.67; O 0.25 -2.84 1.31; O 1.28 1.00 2.72; O -2.69 0.43 1.66; O -2.36 -2.18 0.83; O 3.00 1.53 0.34; O -0.95 -0.29 -3.26", "trapped_electrons'_Kohn–Sham_level_eV": {"r²SCAN": -0.43, "HSE06": -0.89, "DD-PBE0": -1.47, "HISS": -1.34, "HSE06, relaxed": -1.02}, "formation_energy_eV": {"r²SCAN": 3.11, "HSE06": 2.85, "DD-PBE0": 2.85, "HISS": 3.26, "HSE06, relaxed": 2.86}}], "level_(+2/0)_from_the_conduction_edge_eV": {"r²SCAN": 0.13, "HSE06": -0.05, "DD-PBE0": -0.32, "HISS": -0.4, "HSE06, relaxed": -0.07}, "that_level_with_the_lower_forms_one_hop_away_eV": {"r²SCAN": 0.48, "HSE06": 0.38, "DD-PBE0": 0.1, "HISS": 0.11, "HSE06, relaxed": 0.34}, "stable_charge_at_the_conduction_edge,_before_any_hop": {"r²SCAN": "+2", "HSE06": "0", "DD-PBE0": "0", "HISS": "0", "HSE06, relaxed": "0"}, "those_methods_agree_on_it": false, "levels_with_every_charge_at_the_chosen_site_eV": {"(+2/+1)": {"r²SCAN": 0.36, "HSE06": 0.22, "DD-PBE0": -0.04, "HISS": -0.13, "HSE06, relaxed": 0.23}, "(+1/0)": {"r²SCAN": -0.11, "HSE06": -0.32, "DD-PBE0": -0.59, "HISS": -0.66, "HSE06, relaxed": -0.37}}, "correlation_energy_U_there,_the_second_electron's_level_less_the_first's_eV": {"r²SCAN": -0.46, "HSE06": -0.54, "DD-PBE0": -0.55, "HISS": -0.53, "HSE06, relaxed": -0.6}, "notes": ["At charge +1, in r²SCAN, the highest filled level lies over the conduction edge or within 0.6 eV of it, so in a larger cell the band may take its electrons.", "In HSE06, DD-PBE0, HISS and relaxed HSE06, the other charge is the stable one after that hop."], "note_on_the_runs": "A run of rough relaxations has up to four, with the time of all and the steps of the longest.", "run_times": ["rough r²SCAN relaxations of a search, in our DFT code, 19 runs (155 to 156 atoms): 81 to 1,018 s each on 4 vCPUs (AMD EPYC, Intel Xeon).", "relaxations with a learned potential, and not DFT, 2 runs (155 atoms): 5 to 7 s each on one shared H100.", "r²SCAN relaxation and single point, in our DFT code, 4 runs (155 to 156 atoms): 260 to 467 s each on 8 vCPUs (AMD EPYC).", "single points in HSE06, DD-PBE0, HISS, with the search for lower states, in our DFT code, 4 runs (155 to 156 atoms): 52 to 131 s each on one H100.", "HSE06 relaxation and single point, in our DFT code, 4 runs (155 to 156 atoms): 27 to 62 s each on one H100.", "the molecule O₂ in each method, in our DFT code (2 atoms): 331 s on 8 vCPUs (AMD EPYC 9755).", "r²SCAN force constants by finite differences, in our DFT code (156 atoms): 154 s on 8 vCPUs (AMD EPYC).", "single points in r²SCAN, HSE06, DD-PBE0, HISS, with the search for lower states, in our DFT code (156 atoms): 179 s on one H100.", "single points in HSE06, with the search for lower states, in our DFT code (156 atoms): 39 s on one H100."]}